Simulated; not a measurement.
{"formula": "BaZrO3", "space_group": "Pm-3m", "property": "the optical frequencies, with the atoms that move in each", "method": {"name": "lattice dynamics at Γ, starting from the crystal as relaxed in MS2", "program": "VASP 6.6.1", "run_in": "MS2", "as_run": ["VASP calculated the vibrations at Γ from displacements in MS2, for the relaxed crystal."], "in_general": "The harmonic frequencies at the zone centre of the primitive cell are calculated in the ground state's own method and magnetic order, for a metal or an insulator. They leave out the longitudinal shift, anharmonicity and the rest of the zone, so they can't show that a crystal is stable. Against 15 or more crystals' measurements, r²SCAN's and HSE06's highest frequency was typically 2 or 3% off, more if soft. Our DFT code gives the force constants, or VASP the forces on displaced atoms, from which our own scripts take them. The scripts impose the crystal's symmetry and the acoustic sum rule, and find the modes."}, "notes": ["VASP calculated the vibrations at Γ from displacements in MS2, for the relaxed crystal."], "values": {"lowest_optical_vibration_at_Γ_in_cm⁻¹": 96, "highest_vibration_at_Γ_without_the_longitudinal_shift_in_cm⁻¹": 495}, "structure": {"cell": {"a": 4.198}, "sites": [["Ba", "1a", 0, 0, 0], ["Zr", "1b", 0.5, 0.5, 0.5], ["O", "3c", 0, 0.5, 0.5]], "relaxed_in": "MS2", "starting_structure": "a measured one from the Crystallography Open Database"}, "notes_on_the_results": {"notes": ["Optical vibrations at Γ in cm⁻¹, each with the element that has the largest share of its kinetic energy: 96 (×3, 47% O), 186 (×3, 100% O), 190 (×3, 56% Zr), 495 (×3, 99% O). In a polar crystal these are the transverse frequencies.", "Each element's frequency in cm⁻¹, if one of its atoms moved in every primitive cell, all in step, with the other atoms held, as a root mean square over sites and directions: Ba 83, Zr 154 and O 313. The root mean square of all the frequencies at Γ, with the three acoustic ones as zero, is 255 cm⁻¹."]}, "run_times": {"this_calculation": ["VASP, MS2 forces in one displaced cell for Γ phonons, 4 runs (5 atoms, 128 k-points): 31 to 37 s each on 16 vCPUs, summing to 2.3 min."]}}